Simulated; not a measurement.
{"formula": "SrSc4Ni5", "space_group": "P4/mmm", "property": "optical response and colour of a metal", "method": {"name": "r²SCAN", "program": "dft", "known_error": "In our tests on 21 metals, its reflectance near 633 nm missed the measured one by 4 percentage points in the median, but by 19 to 28 in copper, TiN and AuAl₂, and in an earlier test by 38 in VN."}, "notes": ["The spectrum is that of independent particles, without local fields or spin–orbit coupling. The free electrons' damping isn't calculated, but taken as 0.1 eV. The transitions between bands are smeared by 0.1 eV, and their lifetimes, which would smooth peaks and dips, are left out.", "A reflectance is a flat surface's at normal incidence, and the colour is that of its mirror reflection in daylight. They and ε are means over polarisations. The film is free-standing and has that mean ε, and the sunlight is AM1.5G. The sphere is far smaller than the wavelength, and a value for a range is a mean over photon energy. The dip is the lowest clear local minimum from 390 to 750 nm, and its place is only rough.", "The lowest plasmon is taken as the first energy at which ε₁ rises through zero with an ε₂ under 2, or under 5 if that zero is sharp. The strongest peak of energy loss can lie far higher. Over 8 eV ε₁ often grazes zero, so the plasmon can be many eV wide, and another zero could have counted. Its energy hasn't been tested against measurement."], "values": {"unscreened_plasma_energy_of_free_electrons_eV": 4.74, "least_unscreened_plasma_energy_over_polarisations_eV": 2.48, "polarisation_of_plasmon_and_onset": "across c", "lowest_plasmon_eV": 12.43, "interband_onset_eV": null, "reflectance_percent": {"450 nm": 39, "550 nm": 40, "633 nm": 45, "650 nm": 49}, "permittivity_at_633_nm": {"ε1": -2.1, "ε2": 8.2}, "dip_in_reflectance": {"wavelength_nm": 490, "reflectance_percent": 35}, "interband_ε2": {"0.5 eV": 57, "0.75 eV": 53, "1 eV": 30, "1.25 eV": 14, "1.5 eV": 11, "2 eV": 8.1, "3 eV": 10, "5 eV": 9.0}, "plasmonic_quality_−ε1/ε2_at_633_nm": 0.25, "colour_CIELAB": {"L*": 70, "a*": 5, "b*": 2, "C*": 6}, "sunlight_absorbed_by_an_opaque_piece_percent": 40, "daylight_through_a_10_nm_film_percent": 44, "width_of_hyperbolic_range_eV": 0.0, "absorption_of_a_small_sphere_in_water_um2_per_um3": {"400 to 700 nm": 23, "700 to 1350 nm": 7.2}, "mean_interband_ε2_from_800_to_2500_nm": 33}, "structure": {"cell": {"a": 3.213, "c": 16.36}, "sites": [["Sr", "1a", 0, 0, 0], ["Sc", "2g", 0, 0, 0.2164], ["Sc", "2g", 0, 0, 0.406], ["Ni", "1d", 0.5, 0.5, 0.5], ["Ni", "2h", 0.5, 0.5, 0.138], ["Ni", "2h", 0.5, 0.5, 0.315]], "relaxed_in": "r²SCAN", "starting_structure": "a guess, made by putting other elements into a known structure and scaling its cell"}, "ground_state": {"method": "r²SCAN", "program": "dft", "energy_above_hull_meV_per_atom": 108, "magnetic_order": "none"}, "notes_on_the_results": {"notes": ["The free electrons' plasma energy is 4.74 eV (5.5 across c and 2.5 along c). The plasmon is given for light polarised across c, where the crystal conducts best. That polarisation's ε₁ first rises through zero at 2.24 eV, but with an ε₂ of 7.9 that is too damped to count as a plasmon. The lowest zero that is sharp, or has little loss, is the plasmon at 12.43 eV.", "Up to 8 eV, the mean ε₂ of the transitions between bands has a local peak of 12 at 3.7 eV. For light polarised across c, the ε₂ of the transitions between bands is already over 1 at 0.3 eV, the lowest energy that is looked at, so no onset is given. A clear window, in which it stays under 1 just above the plasmon, is looked for only where the plasmon lies under 5 eV.", "At 633 nm, depending on the polarisation, it reflects 47% across c and 42% along c, a contrast of 5 points.", "Between 0.5 and 5 eV, a small sphere of it in water absorbs with its most prominent peak at 1.91 eV, where its cross-section for each volume is 26 μm² per μm³ and ε is −3.5 + 7.6i for the polarisation that absorbs most. By 5 eV that cross-section has risen further, to 59. The sphere's plasmon needs ε₁ near −3.5 and a small ε₂.", "From 0.3 eV, the lowest energy that is looked at, to 0.64 eV, ε₁ is negative for one polarisation and positive for another, and that is the widest of several such stretches. But to count as hyperbolic it has to be larger in size than ε₂ in both, and no such range is 0.05 eV wide. Within that stretch it comes nearest at 0.48 eV, where ε is −131 + 70i across c and 55 + 86i along c."]}, "run_times": {"this_property": ["r²SCAN single point with independent-particle optics (10 atoms, 392 k-points, 177 bands, k·p interpolation between the k-points): 4.5 min on 4 vCPUs (Intel Xeon)."]}}